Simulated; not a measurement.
{"formula": "TaVSn", "space_group": "I4mm", "property": "Bader charges", "method": {"name": "r²SCAN, with Bader's analysis of the density", "program": "our DFT code", "known_error": "In our tests on over 100 crystals, our DFT code's and VASP's mean charges of an element differed by 0.01 e in the median, and by about 0.3 e at most, in perchlorates, where our DFT code's match a calculation with all the electrons."}, "notes": ["A Bader charge is not an oxidation state: in a salt it's usually smaller, and in an alloy it also counts how the atoms share the space.", "Our own script averages the atoms' charges, and gives any maximum of the density on a bond between two like atoms of a non-metal or metalloid to those atoms.", "Electrons between the atoms, as in an electride, count as an atom's unless the density has a maximum there.", "The values leave out spin–orbit coupling.", "The remaining notes are on the crystal's structure and ground state.", "r²SCAN puts grey tin, the reference for Sn, about 0.1 eV per atom too far below white tin, the metal (against the real difference in Mehl et al., arXiv:2010.07168). So a metal's formation energy can be about 0.1 eV too high for each Sn atom, as our fit to measured intermetallics also finds, with a wide scatter. That changes its energy above the hull only where elemental Sn is a competing phase."], "caution": "The crystal's structure or ground state is in some doubt; see the notes after the results.", "values": {"mean_charges_e": {"Ta": 0.14, "V": 0.44, "Sn": -0.58}, "mean_basin_volumes_Å3": {"Ta": 18.3, "V": 12.7, "Sn": 21.1}}, "structure": {"cell": {"a": 3.408, "c": 8.987}, "sites": [["Ta", "2a", 0, 0, 0], ["V", "2a", 0, 0, 0.3566], ["Sn", "2a", 0, 0, 0.6831]], "relaxed_in": "r²SCAN", "starting_structure": "a calculated one from the Alexandria database"}, "ground_state": {"method": "r²SCAN", "program": "our DFT code", "energy_above_hull_meV_per_atom": 94, "magnetic_order": "antiferromagnetic", "kind_of_order_is_decided_in_this_method": false}, "notes_on_the_results": {"notes": ["The remaining notes are on the crystal's structure and ground state.", "The magnetic order is undecided, since the lowest states are too close to rank with confidence. DFT often gives a metal weak moments that the real one lacks, so this one's may not be real."]}, "run_times": {"this_property": ["Our DFT code, r²SCAN single point with Bader charges (6 atoms, 2,000 k-points, spin-polarised): 50 s on 16 vCPUs (AMD EPYC)."]}}